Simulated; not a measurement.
{"title": "On Cu(111) with an adatom, one Cu atom takes 2 hfac", "sort": "ligands on a metal's adatom", "process": "A model of a step in thermal atomic layer etching. Materials and reagents are varied systematically, so this pair needn't be a known or workable etch.", "surface": "Cu(111) with an adatom. The reacting atom is the added Cu. It starts with 3 Cu as neighbours.", "notation": "Each energy is that of its equation's right side less the left, so it's negative where energy is released. What isn't in square brackets is a gas. hfac is hexafluoroacetylacetonate.", "series": [{"series": "On metals with an adatom, a metal atom takes 2 hfac", "what_changes": "the surface", "here": "Cu(111) with an adatom"}, {"series": "On a face-centred cubic metal's (111) face with an adatom, a metal atom takes 2 hfac", "what_changes": "the metal", "here": "Cu"}, {"series": "On Cu(111) with an adatom, one Cu atom takes 2 of an anionic ligand", "what_changes": "the ligand", "here": "hfac"}, {"series": "On Cu(111) with an adatom, one Cu atom takes one hfac after another", "what_changes": "their number", "here": 2}], "method": {"slab": "The slab was cut from the crystal at r²SCAN+rVV10's lattice, with 3 atomic layers, of which the lowest is held at the bulk's places. One further atom sits where the crystal would go on. For this record DFT relaxed all but the 25 held atoms of the slab's 76 (Cu₇₆), in a periodic cell of 12.59 by 12.59 Å at 60° (1.37 nm²) that is 25 Å high.", "dft": "Plane-wave PAW DFT in our DFT code, with a cutoff of 570 eV (around which the plane waves fade out), a 3×3 mesh of k-points centred on Γ, Gaussian smearing of 0.1 eV and a dipole correction. Each gas is one molecule in a box, at the same cutoff. Structures were converged on r²SCAN+rVV10's own forces, to 0.03 eV/Å unless a doubt says otherwise, by our optimiser, in which a learned potential only chooses the next point. Each energy is then a single point with a search for lower electronic states, magnetic ones included. The values in rev-vdW-DF2 and RPBE are such single points on r²SCAN+rVV10's structures, and not those methods' own minima or saddles. RPBE has no dispersion term, so can put a state that dispersion binds, as it does a large adsorbed molecule, far too high.", "search": "Each changed surface was searched with the potential PET-MAD-S 1.6, learned from r²SCAN without spin, with D3(BJ) added, in 144 relaxations from random starts, short hot dynamics and ligands placed anew. The lowest forms were then annealed and ranked again by a second learned potential, for further starts. Only forms in which every ligand is whole and bonded to the reacting atom, and no other metal atom has moved by over 1.6 Å, were counted. Each ligand also had to be no more than 0.3 Å further from the adatom than from the terrace. Molecules' shapes and spins were searched with the learned potential OrbMol-v2. DFT relaxed the lowest one or few of each, and its own lowest is given. A lower form may exist.", "crystal": "The bulk crystal is Cu in the space group Fm-3m, relaxed in r²SCAN+rVV10, with a 22×22×22 mesh of k-points."}, "known_errors": ["This sort of step hasn't been checked against measurements on surfaces.", "A search with twice the effort and another seed led DFT to a form of one of the changed surfaces over 0.1 eV lower in 11 of 46 repeated cases (by up to 1.33 eV). Those repeats were made without any deeper search. On halides, slabs with 1.5 to 2.1 times the atoms changed 12 cases' energies by 0.076 eV on average (2.1% of their mean size), and by at most 0.22. VASP, on the same structures and where it found the same total moments, changed 26 cases' energies by 0.035 eV on average (1.3% of their mean size), and by at most 0.18. A finer k-mesh changed 24 cases' energies by 0.007 eV on average (0.2% of their mean size), and by at most 0.08.", "Molecules and crystals passed our check of the changes between like cases, against measured or tabulated enthalpies, which include the vibrations that these energies lack. r²SCAN+rVV10's mean errors, with their shares of the enthalpies' mean size, were 0.17 eV (5%) for 19 sublimations of halides, 0.10 eV (9%) for 13 gaseous dimers and adducts, 0.31 eV (33%) for 9 gas reactions that each exchange two to four F for Cl (half of it from InF₃ alone) and 0.33 eV (35%) for 4 reactions that form gaseous acetylacetonates. In the first two groups its values mostly lie above the enthalpies. On r²SCAN+rVV10's structures the four shares were 4, 8, 50 and 52% in HSE06-D3(BJ); 11, 10, 39 and 46% in rev-vdW-DF2; 43, 42, 41 and 53% in RPBE; 4, 5, 35 and 24% in ωB97M-V.", "Energies are electronic ones, extrapolated to no smearing, with no zero-point, thermal or entropy terms and no spin–orbit coupling. They hold for this slab and coverage, and the slab's size wasn't varied for this case.", "These are differences between minima. No barrier was calculated, nor any decomposition of the ligands, and each gas is the one written molecule, though some would condense or form larger ones."], "doubts": ["Some of these results are doubtful; see the notes after them."], "values": [{"quantity": "energy to take up the last ligand from its acid", "definition": "[the surface with 1 hfac on its Cu atom] + Hhfac → [the surface with 2 hfac on its Cu atom] + 0.5 H₂", "eV": {"r²SCAN+rVV10": -0.94, "rev-vdW-DF2": -0.44, "RPBE": 1.26}, "agreement": "The 2 methods with dispersion agree on the sign, and span 0.50 eV, or 53% of r²SCAN+rVV10's value. RPBE, without dispersion, has the opposite sign to r²SCAN+rVV10."}, {"quantity": "energy for the atom to leave with its ligands", "definition": "[the surface with 2 hfac on its Cu atom] → [the surface without its Cu atom] + Cu(hfac)₂", "eV": {"r²SCAN+rVV10": 2.14, "rev-vdW-DF2": 1.61, "RPBE": -0.87}, "agreement": "The 2 methods with dispersion agree on the sign, and span 0.53 eV, or 25% of r²SCAN+rVV10's value. RPBE, without dispersion, has the opposite sign to r²SCAN+rVV10."}, {"quantity": "energy of the whole removal from this site", "definition": "[the starting surface] + 2 Hhfac → [the surface without its Cu atom] + Cu(hfac)₂ + H₂", "eV": {"r²SCAN+rVV10": -0.17, "rev-vdW-DF2": 0.22, "RPBE": 0.28}, "agreement": "The 2 methods with dispersion disagree on the sign, and span 0.39 eV, at least twice the size of r²SCAN+rVV10's value. RPBE, without dispersion, has the opposite sign to r²SCAN+rVV10."}, {"quantity": "energy of the whole removal from the bulk crystal", "definition": "[one Cu atom's share of the bulk crystal] + 2 Hhfac → Cu(hfac)₂ + H₂", "eV": {"r²SCAN+rVV10": 0.8, "rev-vdW-DF2": 1.05, "RPBE": 0.99}, "agreement": "The 2 methods with dispersion agree on the sign, and span 0.25 eV, or 31% of r²SCAN+rVV10's value. RPBE, without dispersion, has the same sign as r²SCAN+rVV10."}], "notes": ["In the search for the surface with 2 hfac on its Cu atom, the learned potential met a form 0.12 eV below its own lowest, in which a ligand was no longer bonded to the reacting atom, and which DFT didn't calculate. That form was passed over, so the state may be metastable."], "states": {"about": "All of these are r²SCAN+rVV10's, unless a key names another method. An atom's number is its place in the cell, and a bonded neighbour is any atom within about 1.3 times the sum of the covalent radii. Atoms' moments are Hirshfeld's. Where a molecule has no bound empty level, its LUMO is a state of its box. A d band's centre is taken from 10 eV below the Fermi level to 5 eV above. The dipole is the whole cell's, and is positive where its positive end is on top. Numbers differ from state to state. Positions are those of the reacting atom, its ligands and their bonded neighbours, or of the atoms around a vacancy, with the vacuum along +z.", "each": [{"state": "the starting surface", "formula": "Cu₇₆", "bonded_neighbours_Å": {"Cu76": "Cu64 2.35, Cu68 2.35, Cu63 2.36"}, "bonds_that_tie_it_to_the_surface_Å": {"Cu76": [2.35, 2.35, 2.36]}, "bader_charges_e": {"Cu76": 0.03}, "work_function_eV": 4.63, "d_band_centres_from_the_fermi_level_eV": {"Cu76": -1.97}, "dipole_e_Å": 0.21, "positions_Å": "Cu63 7.53 4.35 10.07; Cu64 10.09 4.35 10.07; Cu68 8.81 6.57 10.07; Cu76 8.82 5.09 11.90"}, {"state": "the surface with 1 hfac on its Cu atom", "formula": "Cu₇₆C₅HO₂F₆", "other_starts_relaxed_by_dft_lie_higher_by_eV": [0.0, 0.05, 0.09], "bonded_neighbours_Å": {"Cu76": "O77 1.92, O89 2.10, Cu64 2.37, Cu63 2.37, Cu68 2.45"}, "bonds_that_tie_it_to_the_surface_Å": {"Cu76": [2.37, 2.37, 2.45]}, "ligands'_bonds_to_metal_atoms_Å": ["hfac: O77–Cu76 1.92, O89–Cu59 2.23, O89–Cu76 2.10"], "rise_from_its_starting_place_Å": 0.01, "bader_charges_e": {"Cu76": 0.46, "O77": -1.18, "O89": -1.21, "sum over the ligands": -0.8}, "work_function_eV": 5.0, "d_band_centres_from_the_fermi_level_eV": {"Cu76": -2.01}, "dipole_e_Å": -0.13}, {"state": "the surface with 2 hfac on its Cu atom", "formula": "Cu₇₆C₁₀H₂O₄F₁₂", "other_starts_relaxed_by_dft_lie_higher_by_eV": [0.04, 0.15], "bonded_neighbours_Å": {"Cu76": "O103 1.97, O77 2.01, O91 2.04, Cu64 2.42, Cu63 2.45, Cu68 2.74"}, "bonds_that_tie_it_to_the_surface_Å": {"Cu76": [2.42, 2.45, 2.74]}, "ligands'_bonds_to_metal_atoms_Å": ["hfac: O77–Cu59 2.14, O77–Cu76 2.01, O89–Cu55 2.00", "hfac: O91–Cu76 2.04, O103–Cu76 1.97"], "rise_from_its_starting_place_Å": 0.16, "bader_charges_e": {"Cu76": 0.72, "O77": -1.21, "O89": -1.2, "O91": -1.18, "O103": -1.18, "sum over the ligands": -1.68}, "work_function_eV": 4.98, "d_band_centres_from_the_fermi_level_eV": {"Cu76": -2.05}, "dipole_e_Å": -0.09, "positions_Å": "Cu55 10.07 0.00 10.16; Cu59 8.79 2.21 10.18; Cu63 7.51 4.38 10.04; Cu64 10.12 4.37 10.00; Cu68 8.81 6.51 10.11; Cu76 8.87 4.59 12.06; O77 8.55 2.61 12.27; C78 8.04 1.96 13.24; C79 6.93 2.71 13.98; F80 5.84 2.79 13.20; F81 7.31 3.97 14.25; F82 6.57 2.13 15.13; C83 8.36 0.68 13.65; C84 9.38 -0.09 13.07; C85 9.56 -1.53 13.59; F86 9.34 -1.62 14.91; F87 10.77 -2.00 13.33; F88 8.66 -2.33 12.97; O89 10.15 0.26 12.14; H90 7.82 0.26 14.49; O91 10.68 4.41 12.99; C92 11.32 5.43 13.32; C93 12.78 5.19 13.73; F94 13.58 6.22 13.40; F95 12.86 5.03 15.07; F96 13.28 4.09 13.16; C97 10.85 6.75 13.42; C98 9.52 7.11 13.21; C99 9.12 8.54 13.61; F100 10.06 9.44 13.22; F101 9.00 8.63 14.94; F102 7.96 8.91 13.06; O103 8.57 6.40 12.77; H104 11.54 7.52 13.75"}, {"state": "Hhfac", "formula": "C₅H₂O₂F₆", "bonded_neighbours_Å": {"H1": "O14 1.01"}, "bader_charges_e": {"H1": 0.65, "O14": -1.16}}, {"state": "H₂", "formula": "H₂", "bonded_neighbours_Å": {"H1": "H2 0.74"}, "bader_charges_e": {"H1": 0.0, "H2": 0.0}}, {"state": "the surface without its Cu atom", "formula": "Cu₇₅", "work_function_eV": 4.79, "dipole_e_Å": 0.0}, {"state": "Cu(hfac)₂", "formula": "CuC₁₀H₂O₄F₁₂", "bonded_neighbours_Å": {"Cu1": "O14 1.91, O28 1.91, O16 1.91, O2 1.91"}, "bader_charges_e": {"Cu1": 1.24, "O2": -1.15, "O14": -1.15, "O16": -1.15, "O28": -1.15}, "moments_muB": {"molecule": 1.0, "Cu1": 0.63}, "homo_lumo_gap_eV": {"r²SCAN+rVV10": 1.88}, "positions_Å": "Cu1 9.00 10.00 10.51; O2 9.16 11.42 9.24; C3 9.65 11.31 8.08; C4 9.63 12.63 7.30; F5 10.32 13.57 7.97; F6 10.17 12.51 6.08; F7 8.37 13.07 7.16; C8 10.16 10.17 7.48; C9 10.19 8.96 8.16; C10 10.77 7.71 7.47; F11 11.81 7.25 8.17; F12 11.18 7.97 6.22; F13 9.84 6.75 7.41; O14 9.78 8.72 9.33; H15 10.55 10.22 6.48; O16 8.83 8.58 11.77; C17 8.34 8.69 12.93; C18 8.35 7.37 13.70; F19 7.65 6.44 13.04; F20 9.61 6.93 13.85; F21 7.81 7.49 14.92; C22 7.82 9.83 13.53; C23 7.80 11.04 12.85; C24 7.22 12.29 13.54; F25 8.16 13.24 13.64; F26 6.77 12.02 14.77; F27 6.20 12.78 12.83; O28 8.21 11.28 11.68; H29 7.43 9.77 14.53"}]}, "notes_on_the_results": {"doubts": ["In the surface with 2 hfac on its Cu atom the ligands come within 2.8 Å of their periodic images, so its energy is that of a crowded layer."]}, "run_times": ["r²SCAN+rVV10 relaxation in our DFT code, with the learned potential PET-MAD choosing the steps, 9 runs (75 to 104 atoms): 190 to 1,130 s each on 16 vCPUs (AMD EPYC, Intel Xeon).", "r²SCAN+rVV10 single point in our DFT code, with a search for lower electronic states, 9 runs (75 to 104 atoms): 928 to 2,135 s each on 16 vCPUs (AMD EPYC, Intel Xeon).", "rev-vdW-DF2 single point in our DFT code, with a search for lower electronic states, 4 runs (75 to 104 atoms): 453 to 1,158 s each on 16 vCPUs (AMD EPYC, Intel Xeon).", "RPBE single point in our DFT code, with a search for lower electronic states, 4 runs (75 to 104 atoms): 317 to 649 s each on 16 vCPUs (AMD EPYC, Intel Xeon).", "search for low forms with the learned potential PET-MAD and D3(BJ), 3 runs (75 to 104 atoms): 956 to 2,322 s each on 16 vCPUs (AMD EPYC, Intel Xeon).", "anneals by molecular dynamics, and relaxations with a learned potential, and not DFT, 3 runs (75 to 104 atoms): 102 to 151 s each on one shared H100.", "search for a molecule's low forms with the learned potential OrbMol-v2, 3 runs (2 to 29 atoms): 16 to 383 s each on 8 vCPUs (AMD EPYC).", "r²SCAN+rVV10 relaxation of a molecule in our DFT code, with the learned potential OrbMol-v2 choosing the steps, 3 runs (2 to 29 atoms): 10 to 276 s each on 16 vCPUs (AMD EPYC).", "r²SCAN+rVV10 single point of a molecule in our DFT code, with a search for lower electronic states, 2 runs (15 to 29 atoms): 29 to 163 s each on 16 vCPUs (AMD EPYC).", "rev-vdW-DF2 single point of a molecule in our DFT code, with a search for lower electronic states, 2 runs (15 to 29 atoms): 20 to 102 s each on 16 vCPUs (AMD EPYC).", "RPBE single point of a molecule in our DFT code, with a search for lower electronic states, 2 runs (15 to 29 atoms): 13 to 71 s each on 16 vCPUs (AMD EPYC).", "r²SCAN+rVV10 single point of a molecule in our DFT code, with a search for lower electronic states (2 atoms): 37 s on 8 vCPUs (AMD EPYC).", "rev-vdW-DF2 single point of a molecule in our DFT code, with a search for lower electronic states (2 atoms): 16 s on 8 vCPUs (AMD EPYC).", "RPBE single point of a molecule in our DFT code, with a search for lower electronic states (2 atoms): 8 s on 8 vCPUs (AMD EPYC).", "r²SCAN+rVV10 single point of the bulk crystal in our DFT code, with a search for lower electronic states (1 atoms): 5 s on 16 vCPUs (AMD EPYC).", "rev-vdW-DF2 single point of the bulk crystal in our DFT code, with a search for lower electronic states (1 atoms): 6 s on 16 vCPUs (AMD EPYC).", "RPBE single point of the bulk crystal in our DFT code, with a search for lower electronic states (1 atoms): 5 s on 16 vCPUs (AMD EPYC)."]}